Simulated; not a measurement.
{"formula": "InGeIrO6", "space_group": "P-31c", "property": "lattice thermal conductivity", "of": {"temperature_K": 600}, "method": {"name": "the phonons' Boltzmann equation with three-phonon, four-phonon and isotope scattering but none by spins, and wave-like tunnelling between branches, on forces from r²SCAN", "program": "The DFT code, phono3py 4.13 and FourPhonon 1.3, with our own scripts for the force constants", "known_error": "In our test of r²SCAN near 300 K on 44 crystals that are bonded in three dimensions, it lay typically 13% above single crystals' measured values and 50% above polycrystals', and one in ten was off by a factor of 2. None of those was a metal or a magnet, or held hydrogen."}, "notes": ["The crystal is taken as perfectly ordered, and any mixing of its elements on one kind of site, as in a solid solution, would usually lower the conductivity, and greatly if their masses differ widely.", "The conductivity is a mean over directions, for the perfect lattice as it is at 0 K, whether or not that survives to this temperature.", "The force constants were fitted to the forces in 78 randomly displaced supercells, without the long-range forces of Born charges, for which the crystal's gap in r²SCAN is too narrow.", "The forces are those of the antiferromagnetic state that was calculated, at 0 K. Heat that the spins carry is left out, and so is their scattering of phonons. That scattering would lower the lattice's part, above all where the spins are disordered. In our test at 300 K, MnF₂, MnO and MnTe, and NiO and Fe₂O₃ with a U, came out at 0.7 to 1.4 times their measured conductivities, but Cr₂O₃ at 3.4 times.", "The strongest bonds set the cubic forces' share, which says little of a loosely held atom.", "The carriers' medians are weighted by the heat that each mode carries, and that of the free path needn't be the product of the other two. These medians follow whichever modes still carry the heat, so more scattering can raise them.", "Branches are counted from the lowest at each wavevector.", "The phonons' mesh has 405 wavevectors, and a listed mode's share of the heat is that of all its equivalent wavevectors together. The modes nearest Γ also stand for the longer waves that the mesh misses, so their shares, and those of the lowest frequencies, depend on the mesh.", "Tunnelling between branches is in the conductivity, and is left out of the shares of the heat and of the medians.", "The heat capacity and the diffusivity too are the vibrations' alone.", "Wavevectors q are in the reciprocal axes of the conventional cell.", "The values leave out spin–orbit coupling.", "The remaining notes are on the crystal's structure and ground state.", "With spin–orbit coupling a gap in r²SCAN is usually too narrow, so it needn't be nearer the real one than the gap without.", "The magnetic orders were compared without spin–orbit coupling, which is strong on Ir, and can change which is lowest.", "r²SCAN can choose the wrong magnetic order, or give one to a crystal that really has none."], "caution": "The crystal's structure or ground state is in some doubt; see the notes after the results.", "values": {"conductivity_W_per_m_K": 5.9, "conductivity_by_axis_W_per_m_K": {"a": 6.5, "b": 6.5, "c": 4.7}, "isotopically_pure_conductivity_W_per_m_K": 5.9, "conductivity_in_100_nm_grains_W_per_m_K": 4.3, "conductivity_by_axis_within_one_100_nm_grain_W_per_m_K": {"a": 4.7, "b": 4.7, "c": 3.4}, "frequency_below_which_heat_is_carried_in_100_nm_grains_cm-1": {"50%": 80, "90%": 198}, "percent_of_heat_by_the_lowest_three_branches_in_100_nm_grains": 62, "lattice_thermal_diffusivity_mm2_per_s": 1.7, "isochoric_heat_capacity_MJ_per_m3_K": 3.41, "heat_carriers": {"median_free_path_nm": 27, "median_speed_km_per_s": 2.9, "median_lifetime_ps": 8.9, "percent_of_heat_capacity_that_carries_half_the_heat": 0.91}, "frequency_below_which_heat_is_carried_cm-1": {"50%": 69, "90%": 158}, "percent_of_heat_by_frequency_cm-1": {"0 to 50": 24, "50 to 100": 51, "100 to 150": 15, "150 to 200": 3, "200 to 250": 1, "250 to 300": 2, "over 300": 4}, "percent_of_heat_by_branch": {"1": 26, "2": 19, "3": 26, "4": 5, "5": 9, "6": 4, "7 to 54": 12}, "modes_that_carry_the_most_heat": [{"branch": 3, "at": "q = (1/9, 0, 0)", "equivalent_wavevectors": 6, "frequency_cm-1": 56, "speed_km_per_s": 6.5, "lifetime_ps": 20, "percent_of_heat": 8.6}, {"branch": 1, "at": "q = (1/9, 0, 1/5)", "equivalent_wavevectors": 12, "frequency_cm-1": 33, "speed_km_per_s": 2.9, "lifetime_ps": 46, "percent_of_heat": 6.8}, {"branch": 3, "at": "q = (1/9, 0, 1/5)", "equivalent_wavevectors": 12, "frequency_cm-1": 68, "speed_km_per_s": 5.9, "lifetime_ps": 9.8, "percent_of_heat": 5.8}, {"branch": 3, "at": "q = (0, 0, 1/5)", "equivalent_wavevectors": 2, "frequency_cm-1": 38, "speed_km_per_s": 5.0, "lifetime_ps": 46, "percent_of_heat": 3.8}, {"branch": 1, "at": "q = (1/9, 0, 0)", "equivalent_wavevectors": 6, "frequency_cm-1": 28, "speed_km_per_s": 3.2, "lifetime_ps": 28, "percent_of_heat": 3.1}, {"branch": 2, "at": "q = (1/9, 0, 1/5)", "equivalent_wavevectors": 12, "frequency_cm-1": 38, "speed_km_per_s": 3.3, "lifetime_ps": 15, "percent_of_heat": 2.8}, {"branch": 1, "at": "q = (1/9, 0, 2/5)", "equivalent_wavevectors": 12, "frequency_cm-1": 50, "speed_km_per_s": 2.8, "lifetime_ps": 21, "percent_of_heat": 2.2}, {"branch": 2, "at": "q = (1/9, 0, 0)", "equivalent_wavevectors": 6, "frequency_cm-1": 29, "speed_km_per_s": 3.5, "lifetime_ps": 16, "percent_of_heat": 2.1}], "heat_capacity_weighted_anharmonic_linewidth_percent_of_frequency": 2.7, "cubic_forces_at_classical_thermal_displacements_percent_of_harmonic": 18, "four_phonon_percent_of_heat_carrying_phonons_scattering": 6, "tunnelling_percent_of_conductivity": 8}, "structure": {"cell": {"a": 5.054, "c": 9.058}, "sites": [["In", "2b", 0, 0, 0], ["Ge", "2c", "1/3", "2/3", 0.25], ["Ir", "2d", "2/3", "1/3", 0.25], ["O", "12i", 0.0095, 0.3615, 0.1367]], "relaxed_in": "r²SCAN", "starting_structure": "a calculated one from the Alexandria database"}, "ground_state": {"method": "r²SCAN", "program": "dft", "energy_above_hull_meV_per_atom": 37, "magnetic_order": "antiferromagnetic"}, "notes_on_the_results": {"notes": ["The conductivity would be 6% higher without four-phonon scattering, and unchanged in the relaxation-time approximation.", "Our own correction for the longest sound waves, which phono3py's mesh samples poorly, gives 13% of the conductivity.", "The grains' walls are taken to scatter every phonon. The conductivity in grains includes 0.45 W/(m K) of tunnelling, which was calculated again with the walls' scattering added to the modes' widths. The values by axis within one grain include tunnelling.", "Tunnelling isn't calculated again for the mean values without four-phonon scattering and with one isotope of each element, but is held at 0.45 W/(m K).", "By the fitted force constants, the lowest optical mode at Γ is 95 cm⁻¹, moving the atoms mostly perpendicular to c, with 57% of its kinetic energy on Ir, 22% on O and 21% on Ge; and the lowest mode of the waves that double the cell, at A, is 59 cm⁻¹, moving the atoms mostly perpendicular to c, with 43% of its kinetic energy on Ir, 20% on In, 20% on O and 16% on Ge. A mode can be low because its atoms are heavy, so these shares needn't show which atom is held most loosely.", "A separate calculation of its harmonic spectrum, by frozen waves, found no imaginary mode at its own wavevectors.", "The remaining notes are on the crystal's structure and ground state.", "Without a U, the gap in r²SCAN of a compound with moments on an open d shell can be several times too narrow.", "By the formula's charges, its Ir has four 5d electrons, and in an octahedron spin–orbit coupling usually leaves such an ion with no moment (J = 0). So the real crystal may well have no moments on Ir, and no order of them. In our tests K₂OsBr₆ and Ba₂YIrO₆ kept their moments even with the coupling, though both are really non-magnetic (Warzanowski et al., doi:10.1103/PhysRevB.108.125120, 2023; and Hammerath et al., arXiv:1707.06027, 2017)."]}, "run_times": {"this_property": ["Drawing of randomly displaced supercells: 2 s on 4 vCPUs (Intel Xeon).", "r²SCAN single point, 82 runs (spin-polarised): from 37 s (54 atoms, 3×3×3 k-mesh) to 4.3 min (90 atoms, 48 k-points) on 16 vCPUs (AMD EPYC), summing to 1.8 h.", "phono3py and FourPhonon, phonon Boltzmann transport with three-phonon scattering and randomly sampled four-phonon processes, after a fit of force constants to given forces (18 atoms, 405 three-phonon q-points): 4.3 min on 16 vCPUs (AMD EPYC).", "Together these used 31 vCPU-hours."]}}